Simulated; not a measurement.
{"material": "β-Al₀.₂₅Ga₁.₇₅O₃/β-Al₀.₇₅Ga₁.₂₅O₃ on β-Al₀.₇₅Ga₁.₂₅O₃(001)", "family": "junctions of β-Ga₂O₃'s alloys", "design": {"substrate": "beta-Al0.75Ga1.25O3", "face": "001", "first": "beta-Al0.25Ga1.75O3", "second": "beta-Al0.75Ga1.25O3"}, "junction": "β-Al₀.₂₅Ga₁.₇₅O₃/β-Al₀.₇₅Ga₁.₂₅O₃ on β-Al₀.₇₅Ga₁.₂₅O₃(001)", "structure": "β-gallia", "substrate": "β-Al₀.₇₅Ga₁.₂₅O₃", "face": "(001)", "method": {"program": "dft", "version": "0.2.0 for most permittivities and relaxations of superlattices", "settings": "PAW at 520 eV. Each layer is relaxed in r²SCAN as a strained bulk crystal. Its band edges are those of a dielectric-dependent hybrid, which is PBE0 with its share of exact exchange set once to the inverse of the layer's electronic permittivity in r²SCAN. r²SCAN adds the shifts from a finer k-mesh and from spin–orbit coupling. The potentials at the atoms of an r²SCAN superlattice line up the two layers, whose middles are held while the interfaces relax, and the barriers are the mean of its two interfaces'."}, "check_against_measurements": {"summary": "The barrier for electrons was compared with 10 measured junctions of β-(Al,Ga)₂O₃ on β-Ga₂O₃ (Bhuiyan et al., 2020, 2021 and 2023; Wakabayashi et al., 2018), each a valence offset from photoemission plus measured gaps, with up to 52% Al, which was rounded to eighths. Its mean error was 0.07 eV in a value and 0.12 eV in a change between two junctions, but nine of the ten come from one laboratory and are uncertain by 0.15 to 0.2 eV, and four are on (100), which isn't offered here since its calculated value depends by up to 0.2 eV on where the alloy's cell is cut. The barrier for holes, on which the type of alignment rests, failed its check, and the face's effect, alloys with In or more Al, other substrates and the gaps are unchecked.", "properties": {"barrier for electrons": {"bar": "met", "least_change_taken_as_resolved": "0.2 eV"}}, "failed": {"barrier for holes": "an error in a change of 0.133 eV, against a bar of 0.06 and 0.125 for predicting no change"}}, "warnings": "An alloy is one small ordered cell, the interfaces are undoped, and the atoms don't vibrate. Whether a layer could be grown, or would relax its strain, separate or take another structure, is untested.", "definitions": "The barrier for electrons is the second layer's conduction edge less the first's, and that for holes is the first's valence edge less the second's. Of the four methods, the last is the result, and the only one that the check against measurements speaks of. The substrate only sets the lattice in the plane. Strain is positive under tension, against a lattice that in an alloy is interpolated linearly between calculated ones.", "barriers_from_the_first_layer_into_the_second_eV": {"r²SCAN": {"electrons": 0.427, "holes": -0.064}, "HSE06": {"electrons": 0.407, "holes": -0.052}, "dielectric-dependent hybrid": {"electrons": 0.471, "holes": 0.058}, "that hybrid with spin–orbit coupling": {"electrons": 0.471, "holes": 0.058}}, "calculated_alignment": "between straddling and staggered, as one barrier is under 0.1 eV", "layers": [{"material": "β-Al₀.₂₅Ga₁.₇₅O₃", "is_an_ordered_model_of_an_alloy": true, "strains_along_the_cell_vectors_in_the_plane_percent": [-0.92, -1.06], "principal_strains_in_the_plane_percent": [-1.06, -0.92], "strain_along_the_growth_percent": 0.6, "mean_bonds_A": {"Al–O": 1.934, "Ga–O": 1.985, "Ga–O in tetrahedra": 1.839}, "electronic_permittivity_r2scan": 3.65, "share_of_exact_exchange": 0.274, "orbitals_of_the_edges_r2scan": {"valence": {"O 2p": 0.985, "Ga 3d": 0.007}, "conduction": {"O 2s": 0.317, "O 2p": 0.027, "Al 3s": 0.038, "Ga 4s": 0.602, "Ga 4p": 0.016}}, "gap_eV": {"r²SCAN": 3.295, "HSE06": 4.436, "dielectric-dependent hybrid": 5.407, "that hybrid with spin–orbit coupling": 5.407}, "structure_before_relaxing_A": {"symbols": ["O", "O", "O", "O", "O", "O", "O", "O", "O", "O", "O", "O", "Al", "Ga", "Ga", "Ga", "Ga", "Ga", "Ga", "Ga"], "cell": [[12.086, 0.0, 0.0], [0.0, 2.991, 0.0], [-1.39211, 0.0, 5.650624]], "positions": [[1.841058, 0.0, 0.621569], [7.884058, 1.4955, 0.621569], [5.636884, 0.0, 1.45221], [11.679884, 1.4955, 1.45221], [9.38677, 0.0, 2.469323], [3.34377, 1.4955, 2.469323], [1.30712, 0.0, 3.181301], [7.35012, 1.4955, 3.181301], [5.057006, 0.0, 4.198413], [-0.985994, 1.4955, 4.198413], [8.852832, 0.0, 5.029055], [2.809832, 1.4955, 5.029055], [7.539637, 0.0, 1.774296], [1.496637, 1.4955, 1.774296], [3.154253, 0.0, 3.876328], [9.197253, 1.4955, 3.876328], [10.712877, 0.0, 1.158378], [4.669877, 1.4955, 1.158378], [-0.018987, 0.0, 4.492246], [6.024013, 1.4955, 4.492246]]}, "structure_after_relaxing_A": {"symbols": ["O", "O", "O", "O", "O", "O", "O", "O", "O", "O", "O", "O", "Al", "Ga", "Ga", "Ga", "Ga", "Ga", "Ga", "Ga"], "cell": [[12.086, 0.0, 0.0], [0.0, 2.991, 0.0], [-1.387835, 0.0, 5.650809]], "positions": [[1.85466, 0.0, 0.615514], [7.867719, 1.4955, 0.678822], [5.703225, 0.0, 1.455177], [11.667403, 1.4955, 1.429832], [9.335445, -0.0, 2.438894], [3.36895, 1.4955, 2.47609], [1.312607, -0.0, 3.176757], [7.333702, 1.4955, 3.132539], [5.085658, 0.0, 4.227465], [-1.005068, 1.4955, 4.196901], [8.794591, -0.0, 5.011531], [2.812464, 1.4955, 5.047173], [7.520319, 0.0, 1.791539], [1.484265, 1.4955, 1.780998], [3.199385, 0.0, 3.879684], [9.195247, 1.4955, 3.841605], [10.659248, -0.0, 1.130581], [4.691093, 1.4955, 1.163034], [0.006674, 0.0, 4.498209], [6.094059, 1.4955, 4.535748]]}}, {"material": "β-Al₀.₇₅Ga₁.₂₅O₃", "is_an_ordered_model_of_an_alloy": true, "strains_along_the_cell_vectors_in_the_plane_percent": [0.0, 0.0], "principal_strains_in_the_plane_percent": [-0.0, 0.0], "strain_along_the_growth_percent": -0.12, "mean_bonds_A": {"Al–O": 1.936, "Ga–O": 1.987, "Ga–O in tetrahedra": 1.843}, "electronic_permittivity_r2scan": 3.45, "share_of_exact_exchange": 0.29, "orbitals_of_the_edges_r2scan": {"valence": {"O 2p": 0.98, "Ga 4p": 0.008}, "conduction": {"O 2s": 0.309, "O 2p": 0.052, "Al 3s": 0.131, "Ga 4s": 0.496, "Ga 4p": 0.011}}, "gap_eV": {"r²SCAN": 3.657, "HSE06": 4.79, "dielectric-dependent hybrid": 5.936, "that hybrid with spin–orbit coupling": 5.937}, "structure_before_relaxing_A": {"symbols": ["O", "O", "O", "O", "O", "O", "O", "O", "O", "O", "O", "O", "Al", "Al", "Al", "Ga", "Ga", "Ga", "Ga", "Ga"], "cell": [[12.086, 0.0, 0.0], [0.0, 2.991, 0.0], [-1.378429, 0.0, 5.569971]], "positions": [[1.842563, 0.0, 0.612697], [7.885563, 1.4955, 0.612697], [5.6404, 0.0, 1.431483], [11.6834, 1.4955, 1.431483], [9.392749, 0.0, 2.434077], [3.349749, 1.4955, 2.434077], [1.314823, 0.0, 3.135894], [7.357823, 1.4955, 3.135894], [5.067172, 0.0, 4.138489], [-0.975828, 1.4955, 4.138489], [8.865009, 0.0, 4.957274], [2.822009, 1.4955, 4.957274], [7.543933, 0.0, 1.748971], [1.500933, 1.4955, 1.748971], [3.163638, 0.0, 3.821], [9.206638, 1.4955, 3.821], [10.715682, 0.0, 1.141844], [4.672682, 1.4955, 1.141844], [-0.008111, 0.0, 4.428127], [6.034889, 1.4955, 4.428127]]}, "structure_after_relaxing_A": {"symbols": ["O", "O", "O", "O", "O", "O", "O", "O", "O", "O", "O", "O", "Al", "Al", "Al", "Ga", "Ga", "Ga", "Ga", "Ga"], "cell": [[12.086, 0.0, 0.0], [0.0, 2.991, 0.0], [-1.407807, 0.0, 5.5634]], "positions": [[1.835889, -0.0, 0.670861], [7.821627, 1.4955, 0.634397], [5.668664, 0.0, 1.426288], [11.758487, 1.4955, 1.457143], [9.334858, -0.0, 2.393443], [3.313077, 1.4955, 2.437972], [1.347938, 0.0, 3.127194], [7.315649, 1.4955, 3.090827], [4.972767, -0.0, 4.112704], [-0.989107, 1.4955, 4.137924], [8.827507, -0.0, 4.968665], [2.811166, 1.4955, 4.903993], [7.50264, 0.0, 1.741779], [1.508095, 1.4955, 1.780607], [3.153061, 0.0, 3.79119], [9.191885, 1.4955, 3.804368], [10.735992, 0.0, 1.164483], [4.650844, 1.4955, 1.124134], [0.026478, 0.0, 4.449962], [5.99441, 1.4955, 4.41607]]}}], "superlattice": {"thicknesses_A": {"β-Al₀.₂₅Ga₁.₇₅O₃": 14.1, "β-Al₀.₇₅Ga₁.₂₅O₃": 13.9}, "atoms_held": [1, 4, 7, 10, 13, 16, 19, 21, 23, 25, 26, 28, 31, 34, 37, 39, 41, 44, 46, 48, 51, 53, 54, 56, 58, 60, 63, 66, 69, 72, 75, 78, 80, 82, 85, 88, 91, 93, 95, 98], "structure_before_relaxing_A": {"symbols": ["O", "O", "O", "O", "O", "O", "O", "O", "O", "O", "O", "O", "O", "O", "O", "O", "O", "O", "O", "O", "O", "O", "O", "O", "O", "O", "O", "O", "O", "O", "Al", "Al", "Al", "Ga", "Ga", "Ga", "Ga", "Ga", "Ga", "Ga", "Ga", "Ga", "Ga", "Ga", "Ga", "Ga", "Ga", "Ga", "Ga", "Ga", "O", "O", "O", "O", "O", "O", "O", "O", "O", "O", "O", "O", "O", "O", "O", "O", "O", "O", "O", "O", "O", "O", "O", "O", "O", "O", "O", "O", "O", "O", "Al", "Al", "Al", "Al", "Al", "Al", "Al", "Ga", "Ga", "Ga", "Ga", "Ga", "Ga", "Ga", "Ga", "Ga", "Ga", "Ga", "Ga", "Ga"], "cell": [[12.086, 0.0, 0.0], [0.0, 2.991, 0.0], [5.096895, 0.0, 28.035522]], "positions": [[1.85466, 0.0, 0.615514], [12.552825, 0.0, 6.266323], [11.16499, 0.0, 11.917132], [7.867719, 1.4955, 0.678822], [6.479884, 1.4955, 6.329631], [5.092049, 1.4955, 11.98044], [5.703225, 0.0, 1.455177], [4.31539, 0.0, 7.105986], [2.927555, 0.0, 12.756795], [11.667403, 1.4955, 1.429832], [10.279568, 1.4955, 7.080641], [8.891733, 1.4955, 12.73145], [9.335445, 0.0, 2.438894], [7.94761, 0.0, 8.089703], [6.559775, 0.0, 13.740512], [3.36895, 1.4955, 2.47609], [1.981115, 1.4955, 8.126899], [12.67928, 1.4955, 13.777708], [1.312607, 0.0, 3.176757], [12.010772, 0.0, 8.827566], [7.333702, 1.4955, 3.132539], [5.945867, 1.4955, 8.783348], [5.085658, 0.0, 4.227465], [3.697823, 0.0, 9.878274], [11.080932, 1.4955, 4.196901], [9.693097, 1.4955, 9.84771], [8.794591, 0.0, 5.011531], [7.406756, 0.0, 10.66234], [2.812464, 1.4955, 5.047173], [13.510629, 1.4955, 10.697982], [7.520319, 0.0, 1.791539], [6.132484, 0.0, 7.442348], [4.744649, 0.0, 13.093157], [1.484265, 1.4955, 1.780998], [12.18243, 1.4955, 7.431807], [10.794595, 1.4955, 13.082616], [3.199385, 0.0, 3.879684], [1.81155, 0.0, 9.530493], [9.195247, 1.4955, 3.841605], [7.807412, 1.4955, 9.492414], [10.659248, 0.0, 1.130581], [9.271413, 0.0, 6.78139], [7.883578, 0.0, 12.432199], [4.691093, 1.4955, 1.163034], [3.303258, 1.4955, 6.813843], [14.001423, 1.4955, 12.464652], [12.092674, 0.0, 4.498209], [10.704839, 0.0, 10.149018], [6.094059, 1.4955, 4.535748], [4.706224, 1.4955, 10.186557], [9.748398, 0.0, 17.579583], [8.340591, 0.0, 23.142983], [3.648136, 1.4955, 17.543119], [14.326329, 1.4955, 23.106519], [13.581173, 0.0, 18.33501], [12.173366, 0.0, 23.89841], [7.584996, 1.4955, 18.365865], [6.177189, 1.4955, 23.929265], [5.161367, 0.0, 19.302165], [15.83956, 0.0, 24.865565], [11.225586, 1.4955, 19.346694], [9.817779, 1.4955, 24.910094], [10.668254, 0.0, 14.472516], [9.260447, 0.0, 20.035916], [7.85264, 0.0, 25.599316], [4.549965, 1.4955, 14.436149], [15.228158, 1.4955, 19.999549], [13.820351, 1.4955, 25.562949], [14.293083, 0.0, 15.458026], [12.885276, 0.0, 21.021426], [11.477469, 0.0, 26.584826], [8.331209, 1.4955, 15.483246], [6.923402, 1.4955, 21.046646], [5.515595, 1.4955, 26.610046], [6.061823, 0.0, 16.313987], [4.654016, 0.0, 21.877387], [15.332209, 0.0, 27.440787], [12.131482, 1.4955, 16.249315], [10.723675, 1.4955, 21.812715], [9.315868, 1.4955, 27.376115], [15.415149, 0.0, 18.650501], [14.007342, 0.0, 24.213901], [9.420604, 1.4955, 18.689329], [8.012797, 1.4955, 24.252729], [12.473377, 0.0, 15.136512], [11.06557, 0.0, 20.699912], [9.657763, 0.0, 26.263312], [6.426201, 1.4955, 15.14969], [5.018394, 1.4955, 20.71309], [15.696587, 1.4955, 26.27649], [6.562501, 0.0, 18.073205], [5.154694, 0.0, 23.636605], [12.563353, 1.4955, 18.032856], [11.155546, 1.4955, 23.596256], [9.346794, 0.0, 15.795284], [7.938987, 0.0, 21.358684], [6.53118, 0.0, 26.922084], [3.228726, 1.4955, 15.761392], [13.906919, 1.4955, 21.324792], [12.499112, 1.4955, 26.888192]]}, "structure_after_relaxing_A": {"symbols": ["O", "O", "O", "O", "O", "O", "O", "O", "O", "O", "O", "O", "O", "O", "O", "O", "O", "O", "O", "O", "O", "O", "O", "O", "O", "O", "O", "O", "O", "O", "Al", "Al", "Al", "Ga", "Ga", "Ga", "Ga", "Ga", "Ga", "Ga", "Ga", "Ga", "Ga", "Ga", "Ga", "Ga", "Ga", "Ga", "Ga", "Ga", "O", "O", "O", "O", "O", "O", "O", "O", "O", "O", "O", "O", "O", "O", "O", "O", "O", "O", "O", "O", "O", "O", "O", "O", "O", "O", "O", "O", "O", "O", "Al", "Al", "Al", "Al", "Al", "Al", "Al", "Ga", "Ga", "Ga", "Ga", "Ga", "Ga", "Ga", "Ga", "Ga", "Ga", "Ga", "Ga", "Ga"], "cell": [[12.086, 0.0, 0.0], [0.0, 2.991, 0.0], [5.096895, 0.0, 28.035522]], "positions": [[1.882887, 0.0, 0.62771], [12.552825, 0.0, 6.266323], [11.168474, 0.0, 11.917911], [7.836234, 1.4955, 0.663734], [6.479884, 1.4955, 6.329631], [5.091841, 1.4955, 11.976243], [5.68653, 0.0, 1.452518], [4.31539, 0.0, 7.105986], [2.92252, 0.0, 12.745794], [11.682797, 1.4955, 1.448126], [10.279568, 1.4955, 7.080641], [8.898718, 1.4955, 12.731638], [9.326844, 0.0, 2.434451], [7.94761, 0.0, 8.089703], [6.554601, 0.0, 13.735161], [3.37561, 1.4955, 2.476058], [1.981115, 1.4955, 8.126899], [12.676608, 1.4955, 13.796328], [1.31741, 0.0, 3.183053], [12.010772, 0.0, 8.827566], [7.329739, 1.4955, 3.128286], [5.945867, 1.4955, 8.783348], [5.087232, 0.0, 4.232425], [3.697823, 0.0, 9.878274], [11.077904, 1.4955, 4.195659], [9.693097, 1.4955, 9.84771], [8.794591, 0.0, 5.011531], [7.410098, 0.0, 10.663945], [2.812464, 1.4955, 5.047173], [13.506057, 1.4955, 10.697493], [7.504867, 0.0, 1.783031], [6.132484, 0.0, 7.442348], [4.741827, 0.0, 13.084528], [1.497006, 1.4955, 1.791927], [12.18243, 1.4955, 7.431807], [10.799658, 1.4955, 13.082953], [3.205685, 0.0, 3.880294], [1.81155, 0.0, 9.530493], [9.188858, 1.4955, 3.840576], [7.807412, 1.4955, 9.492414], [10.674134, 0.0, 1.156214], [9.271413, 0.0, 6.78139], [7.886163, 0.0, 12.43411], [4.67798, 1.4955, 1.136115], [3.303258, 1.4955, 6.813843], [13.987735, 1.4955, 12.467428], [12.092674, 0.0, 4.498209], [10.705327, 0.0, 10.148805], [6.094059, 1.4955, 4.535748], [4.704814, 1.4955, 10.183905], [9.744278, 0.0, 17.578923], [8.340591, 0.0, 23.142983], [3.652317, 1.4955, 17.545422], [14.326329, 1.4955, 23.106519], [13.581173, 0.0, 18.33501], [12.171061, 0.0, 23.896357], [7.584996, 1.4955, 18.365865], [6.178707, 1.4955, 23.935051], [5.161367, 0.0, 19.302165], [15.837017, 0.0, 24.862328], [11.225586, 1.4955, 19.346694], [9.822707, 1.4955, 24.915352], [10.66804, 0.0, 14.491791], [9.260447, 0.0, 20.035916], [7.859482, 0.0, 25.599516], [4.545908, 1.4955, 14.429986], [15.228158, 1.4955, 19.999549], [13.813297, 1.4955, 25.559726], [14.303578, 0.0, 15.460639], [12.885276, 0.0, 21.021426], [11.493064, 0.0, 26.599316], [8.327903, 1.4955, 15.469198], [6.923402, 1.4955, 21.046646], [5.500026, 1.4955, 26.610301], [6.063719, 0.0, 16.309858], [4.654016, 0.0, 21.877387], [15.298002, 0.0, 27.426667], [12.138385, 1.4955, 16.250157], [10.723675, 1.4955, 21.812715], [9.340761, 1.4955, 27.386803], [15.415149, 0.0, 18.650501], [14.001792, 0.0, 24.213315], [9.420604, 1.4955, 18.689329], [8.019285, 1.4955, 24.253282], [12.483691, 0.0, 15.137683], [11.06557, 0.0, 20.699912], [9.670893, 0.0, 26.274664], [6.424834, 1.4955, 15.141535], [5.018394, 1.4955, 20.71309], [15.683043, 1.4955, 26.269169], [6.561208, 0.0, 18.070848], [5.154694, 0.0, 23.636605], [12.564182, 1.4955, 18.032976], [11.155546, 1.4955, 23.596256], [9.334618, 0.0, 15.796785], [7.938987, 0.0, 21.358684], [6.520429, 0.0, 26.896127], [3.234863, 1.4955, 15.763365], [13.906919, 1.4955, 21.324792], [12.513654, 1.4955, 26.91203]]}}, "run_times": ["r²SCAN relaxation of a strained layer in the DFT code, 2 runs (20 atoms): 31 to 56 s each on 16 vCPUs (AMD EPYC).", "r²SCAN bands and permittivity of a strained layer in the DFT code, 2 runs (20 atoms): 77 to 128 s each on 16 vCPUs (AMD EPYC).", "r²SCAN, HSE06, dielectric-dependent hybrid and spin–orbit levels of a strained layer in the DFT code, 2 runs (20 atoms): 73 to 105 s each on 16 vCPUs (AMD EPYC, Intel Xeon).", "r²SCAN relaxation of the superlattice (100 atoms): 93 s on 16 vCPUs (AMD EPYC)."]}